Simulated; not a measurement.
{"formula": "FeZnSb6", "space_group": "C2/m", "property": "Bader charges", "method": {"name": "r²SCAN+rVV10, with Bader's analysis of the density", "program": "our DFT code", "known_error": "In our tests on over 100 crystals, our DFT code's and VASP's mean charges of an element differed by 0.01 e in the median, and by about 0.3 e at most, in perchlorates, where our DFT code's match a calculation with all the electrons."}, "notes": ["Sites are numbered by element in the order of the structure's list, and are given only where an element's atoms differ by 0.05 e or more.", "A Bader charge is not an oxidation state: in a salt it's usually smaller, and in an alloy it also counts how the atoms share the space.", "Our own script averages the atoms' charges, and gives any maximum of the density on a bond between two like atoms of a non-metal or metalloid to those atoms.", "Electrons between the atoms, as in an electride, count as an atom's unless the density has a maximum there.", "The values leave out spin–orbit coupling.", "The remaining notes are on the crystal's structure and ground state.", "r²SCAN puts the magnetic metals Cr, Fe and Co too low in energy beside many of their compounds, so one that has been made can seem unstable, most of all where that element is among its competing phases.", "r²SCAN+rVV10 can give a metal moments that are too large, or that the real one lacks, and can choose the wrong order."], "structure": {"cell": {"a": 13.199, "b": 9.239, "c": 9.384, "beta": 134.4}, "sites": [["Fe", "4e", 0.25, 0.25, 0], ["Zn", "4f", 0.25, 0.25, 0.5], ["Sb", "4i", 0.1413, 0, 0.2915], ["Sb", "4i", 0.1748, 0, 0.0191], ["Sb", "8j", 0.0147, 0.3437, 0.858], ["Sb", "8j", 0.1525, 0.1593, 0.6677]], "relaxed_in": "r²SCAN+rVV10", "starting_structure": "a calculated one from the Alexandria database"}, "values": {"mean_charges_e": {"Fe": -0.03, "Zn": 0.23, "Sb": -0.03}, "charges_of_unlike_sites_e": {"Sb1": -0.13, "Sb2": 0.08, "Sb3": -0.04, "Sb4": -0.04}, "mean_basin_volumes_Å3": {"Fe": 13.6, "Zn": 15.8, "Sb": 28.9}}, "ground_state": {"method": "r²SCAN+rVV10", "program": "our DFT code", "energy_above_hull_meV_per_atom": 108, "magnetic_order": "antiferromagnetic"}, "run_times": {"this_property": ["Our DFT code, r²SCAN+rVV10 single point with Bader charges (32 atoms, 108 k-points, spin-polarised): 6.3 min on 16 vCPUs (Intel Xeon)."]}}